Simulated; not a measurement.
{"formula": "Cr3CoN", "space_group": "Cmcm", "property": "a calculation that gave no result", "of": {"calculation": "magnetocrystalline anisotropy", "settings": {"functional": "r2SCAN", "self-consistent": false}}, "method": {"name": "magnetocrystalline anisotropy, for the crystal as relaxed in r²SCAN", "program": "dft"}, "notes": ["The remaining notes are on the crystal's structure and ground state.", "r²SCAN can give a metal moments that are too large, or that the real one lacks, and can choose the wrong order.", "r²SCAN puts the magnetic metals Cr, Fe and Co too low in energy beside many of their compounds, so this crystal's energy above the hull may be too high."], "caution": "The crystal's structure or ground state is in some doubt; see the notes after the results.", "structure": {"cell": {"a": 2.724, "b": 10.288, "c": 7.872}, "sites": [["Cr", "4c", 0, 0.0292, 0.25], ["Cr", "8f", 0, 0.361, 0.0343], ["Co", "4c", 0, 0.7482, 0.25], ["N", "4a", 0, 0, 0]], "relaxed_in": "r²SCAN", "starting_structure": "a calculated one from the Alexandria database"}, "ground_state": {"method": "r²SCAN", "program": "dft", "energy_above_hull_meV_per_atom": 238, "magnetic_order": "antiferromagnetic"}, "notes_on_the_results": {"notes": ["The anisotropy is not settled, since the spins' response to spin–orbit coupling comes out unstable. An unstable response may be the method's fault, or the calculated collinear order may be no minimum.", "The remaining notes are on the crystal's structure and ground state.", "Another structure of this formula, one built by analogy with a form of Cr₃IrN, in space group P-4m2, lies 20 meV per atom below the crystal.", "In its magnetic order, a distortion strains the crystal by up to 0.6% and shifts atoms by up to 0.05 Å, which is averaged out in the structure that is given."]}, "run_times": {"this_calculation": ["r²SCAN single point with force-theorem magnetic anisotropy, stopped by an error, 3 runs (20 atoms, 192 k-points, spin-polarised): 60 s to 3.3 min each on 16 vCPUs (AMD EPYC), summing to 5.8 min."]}}